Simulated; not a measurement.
{"formula": "SrY3", "space_group": "P-6m2", "property": "magnetic ground state among collinear orders", "method": {"name": "r²SCAN", "program": "dft", "known_error": "On metals with no moment on V to Ni or in an f shell in our tests, it told rightly whether a magnet has a net moment or is an antiferromagnet in 4 of 7, gave moments to 7 of 18 that have no magnetic order, and made weak magnets' moments several times too large. Its competing phases and elements may have used any of our builds. Put on one zero, their energies agreed within 0.13 meV per atom in nine of ten, but about one magnetic run in fifty ended in another state."}, "notes": ["The moments are spins alone, and a site's is that within a sphere whose radius is about 0.4 of its atom's shortest bond.", "A label such as Y1 counts that element's sites, in the structure's order.", "r²SCAN can give a metal moments that are too large, or that the real one lacks, and can choose the wrong order."], "caution": "Some of these results are doubtful; see the notes after them.", "values": {"magnetic_order": "ferrimagnetic", "kind_of_order_is_decided_in_this_method": true, "net_moment_μB_per_formula_unit": 0.12, "magnetisation_T": 0.009, "site_moments_μB": {"Sr": -0.12, "Y1": 0.13, "Y2": [0.34, -0.29]}, "spin_polarisation_at_fermi_level_percent": -35, "list_of_orders": [{"order": "the ground state's order (spins opposed in all of the Y2–Y2 pairs at 5.72 Å and all at 6.57 Å)", "energy_meV_per_magnetic_atom": -15.2}, {"order": "parallel spins", "energy_meV_per_magnetic_atom": 0}, {"order": "spins opposed in none of the Y2–Y2 pairs at 5.72 Å and all at 6.57 Å", "energy_meV_per_magnetic_atom": 14.6}, {"order": "no moments", "energy_meV_per_magnetic_atom": 75}]}, "structure": {"cell": {"a": 3.751, "c": 12.255}, "sites": [["Sr", "1a", 0, 0, 0], ["Y", "1b", 0, 0, 0.5], ["Y", "2h", "1/3", "2/3", 0.2698]], "relaxed_in": "r²SCAN", "starting_structure": "a calculated one from the Alexandria database"}, "ground_state": {"method": "r²SCAN", "program": "dft", "energy_above_hull_meV_per_atom": 101}, "notes_on_the_results": {"notes": ["By their coarse meshes of k-points, the list's energies can be several meV off.", "The polarisation is averaged over about 0.1 eV, and is negative since it favours the minority spin.", "Spins are parallel out to 3.75 Å, and opposed in all of the Y2–Y2 pairs at 5.64 Å and in none at 6.50 Å.", "This is the lowest state found from ten collinear starts. The list's distances and energies, per magnetic atom, are from rougher runs with fewer k-points, on the structure relaxed from parallel spins. With the two compared states relaxed and with the full k-points, this state lies 17.8 meV per magnetic atom below parallel spins. The atoms that count as magnetic here are 2/3 of the Y."]}}